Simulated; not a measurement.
{"material": "amorphous Y₀.₇Hf₀.₃O₁N₀.₄₃ on 4H-SiC", "family": "amorphous insulators on GaN and silicon carbide", "design": {"channel": "4H-SiC", "host": "Y", "guest": "Hf", "share": 0.3, "nitrogen": 0.3}, "what": "one periodic stack of amorphous Y₀.₇Hf₀.₃O₁N₀.₄₃ and 4H-SiC(0001), with two interfaces", "formula": "Hf12Y28C120H24N20O48Si120", "method": "Quenched from the melt with the learned potential PET-MAD, and partly relaxed in r²SCAN with the channel's inner planes held. The barriers use this stack's line-up, HSE06 edges for the channel, and dielectric-dependent PBE0 edges for the vibrating glass. The channel is two mirrored halves, whose backs are capped with hydrogen and face each other across a gap.", "check_against_measurements": {"summary": "Barriers for holes were compared with 18 photoemission values from three groups, mostly of simple oxides on GaN. A change of insulator within one group's values was 0.63 eV off, against 1.03 eV for predicting no change, but among the metal oxides alone it was hardly better than predicting no change. Barriers for electrons failed the same check (1.6 eV off, no better than no change), and oxynitrides, the interface's own dipole and the other properties are unchecked.", "properties": {"barrier for holes": {"bar": "missed, with an error in a change of 0.63 eV, where 0.5 was allowed and predicting no change gives 1.03", "least_change_taken_as_resolved": "0.65 eV"}}, "failed": {"barrier for electrons": "an error in a change of 1.63 eV, against a bar of 0.50 and 1.60 for predicting no change"}}, "known_limit": "Against 12 measured cases on GaN and SiC, ten of this method's conduction edges were within about 0.8 eV, as often high as low. MgO's was about 3 eV too low, and that of an oxide of Al and Ti 1.5 eV too high. So a change in the barrier for electrons between insulators was no better than predicting none.", "caveats": ["By our own rule, a cell is partly crystallised if its cations' strongest Bragg peak is over half a perfect crystal's. Glassy ones have 0.15 to 0.4 of it, and some lie between.", "The hybrid's gaps of these glasses can miss those of real films by about 2 eV either way. Silica's is 9.9 eV against a measured 8.9 (Afanas'ev and Stesmans, 2000), and MgO's barriers on GaN are 2.3 eV for holes and 0.1 for electrons, against a measured 1.2 and 2.8 (Supardan and colleagues, 2019)."], "quench_ps": 13.8, "partly_crystallised": false, "strongest_bragg_peak_of_the_cations": 0.337, "barriers_ev": {"electrons": -0.288, "holes": 1.096}, "r2scan_gap_at_one_k_point_ev": 1.398, "largest_force_left_ev_angstrom": 0.718, "structure_from_learned_potential": {"lattice_angstrom": [[9.228, 5.328, 0.0], [-9.228, 5.328, 0.0], [0.0, 0.0, 45.137]], "sites_fractional": [["Si", 0.9929, 0.5021, 0.6102], ["Si", 0.1655, 0.8337, 0.6104], ["Si", 0.0091, 0.0056, 0.6064], ["Si", 0.1584, 0.3366, 0.6052], ["Si", 0.3297, 0.6656, 0.6106], ["Si", 0.3352, 0.1669, 0.6075], ["Si", 0.4983, 0.4966, 0.6063], ["Si", 0.6614, 0.8307, 0.6061], ["Si", 0.5068, 0.0063, 0.6083], ["Si", 0.6698, 0.3322, 0.6067], ["Si", 0.8307, 0.6721, 0.6059], ["Si", 0.8381, 0.1641, 0.6082], ["C", 0.1642, 0.6665, 0.5956], ["C", 0.3336, 0.9992, 0.5947], ["C", 0.17, 0.1732, 0.5927], ["C", 0.3324, 0.501, 0.5941], ["C", 0.4961, 0.8333, 0.5942], ["C", 0.5016, 0.3327, 0.5934], ["C", 0.6611, 0.6645, 0.5927], ["C", 0.8347, 0.9954, 0.5934], ["C", 0.6712, 0.1675, 0.5931], ["C", 0.8312, 0.5034, 0.5935], ["C", 0.0031, 0.836, 0.5934], ["C", 0.9953, 0.3373, 0.593], ["Si", 0.1663, 0.6668, 0.5528], ["Si", 0.3331, 0.9991, 0.5522], ["Si", 0.1672, 0.1677, 0.5511], ["Si", 0.3333, 0.5007, 0.5516], ["Si", 0.4986, 0.8334, 0.552], ["Si", 0.5003, 0.3331, 0.5513], ["Si", 0.6654, 0.666, 0.5509], ["Si", 0.8335, 0.9991, 0.5515], ["Si", 0.6675, 0.1666, 0.5515], ["Si", 0.8335, 0.5005, 0.5516], ["Si", 0.0012, 0.8337, 0.5515], ["Si", 0.9987, 0.3346, 0.5515], ["C", 0.1667, 0.5, 0.5375], ["C", 0.3333, 0.8333, 0.5375], ["C", 0.1667, 1.0, 0.5375], ["C", 0.3333, 0.3333, 0.5375], ["C", 0.5, 0.6667, 0.5375], ["C", 0.5, 0.1667, 0.5375], ["C", 0.6667, 0.5, 0.5375], ["C", 0.8333, 0.8333, 0.5375], ["C", 0.6667, 1.0, 0.5375], ["C", 0.8333, 0.3333, 0.5375], ["C", 0.0, 0.6667, 0.5375], ["C", 0.0, 0.1667, 0.5375], ["Si", 0.1667, 0.5, 0.4956], ["Si", 0.3333, 0.8333, 0.4956], ["Si", 0.1667, 1.0, 0.4956], ["Si", 0.3333, 0.3333, 0.4956], ["Si", 0.5, 0.6667, 0.4956], ["Si", 0.5, 0.1667, 0.4956], ["Si", 0.6667, 0.5, 0.4956], ["Si", 0.8333, 0.8333, 0.4956], ["Si", 0.6667, 1.0, 0.4956], ["Si", 0.8333, 0.3333, 0.4956], ["Si", 0.0, 0.6667, 0.4956], ["Si", 0.0, 0.1667, 0.4956], ["C", 0.1667, 0.6667, 0.4816], ["C", 0.3333, 0.0, 0.4816], ["C", 0.1667, 0.1667, 0.4816], ["C", 0.3333, 0.5, 0.4816], ["C", 0.5, 0.8333, 0.4816], ["C", 0.5, 0.3333, 0.4816], ["C", 0.6667, 0.6667, 0.4816], ["C", 0.8333, 0.0, 0.4816], ["C", 0.6667, 0.1667, 0.4816], ["C", 0.8333, 0.5, 0.4816], ["C", 0.0, 0.8333, 0.4816], ["C", 0.0, 0.3333, 0.4816], ["Si", 0.1667, 0.6667, 0.4398], ["Si", 0.3333, 0.0, 0.4398], ["Si", 0.1667, 0.1667, 0.4398], ["Si", 0.3333, 0.5, 0.4398], ["Si", 0.5, 0.8333, 0.4398], ["Si", 0.5, 0.3333, 0.4398], ["Si", 0.6667, 0.6667, 0.4398], ["Si", 0.8333, 0.0, 0.4398], ["Si", 0.6667, 0.1667, 0.4398], ["Si", 0.8333, 0.5, 0.4398], ["Si", 0.0, 0.8333, 0.4398], ["Si", 0.0, 0.3333, 0.4398], ["C", 1.0, 0.5, 0.426], ["C", 0.1667, 0.8333, 0.426], ["C", 0.0, 0.0, 0.426], ["C", 0.1667, 0.3333, 0.426], ["C", 0.3333, 0.6667, 0.426], ["C", 0.3333, 0.1667, 0.426], ["C", 0.5, 0.5, 0.426], ["C", 0.6667, 0.8333, 0.426], ["C", 0.5, 1.0, 0.426], ["C", 0.6667, 0.3333, 0.426], ["C", 0.8333, 0.6667, 0.426], ["C", 0.8333, 0.1667, 0.426], ["Si", 1.0, 0.5, 0.384], ["Si", 0.1667, 0.8333, 0.384], ["Si", 0.0, 0.0, 0.384], ["Si", 0.1667, 0.3333, 0.384], ["Si", 0.3333, 0.6667, 0.384], ["Si", 0.3333, 0.1667, 0.384], ["Si", 0.5, 0.5, 0.384], ["Si", 0.6667, 0.8333, 0.384], ["Si", 0.5, 1.0, 0.384], ["Si", 0.6667, 0.3333, 0.384], ["Si", 0.8333, 0.6667, 0.384], ["Si", 0.8333, 0.1667, 0.384], ["C", 0.1667, 0.6667, 0.37], ["C", 0.3333, 0.0, 0.37], ["C", 0.1667, 0.1667, 0.37], ["C", 0.3333, 0.5, 0.37], ["C", 0.5, 0.8333, 0.37], ["C", 0.5, 0.3333, 0.37], ["C", 0.6667, 0.6667, 0.37], ["C", 0.8333, 0.0, 0.37], ["C", 0.6667, 0.1667, 0.37], ["C", 0.8333, 0.5, 0.37], ["C", 0.0, 0.8333, 0.37], ["C", 0.0, 0.3333, 0.37], ["H", 0.1667, 0.6667, 0.3463], ["H", 0.3333, 0.0, 0.3463], ["H", 0.1667, 0.1667, 0.3463], ["H", 0.3333, 0.5, 0.3463], ["H", 0.5, 0.8333, 0.3463], ["H", 0.5, 0.3333, 0.3463], ["H", 0.6667, 0.6667, 0.3463], ["H", 0.8333, 0.0, 0.3463], ["H", 0.6667, 0.1667, 0.3463], ["H", 0.8333, 0.5, 0.3463], ["H", 0.0, 0.8333, 0.3463], ["H", 0.0, 0.3333, 0.3463], ["Si", 0.997, 0.5054, 0.0053], ["Si", 0.1655, 0.8376, 0.0002], ["Si", 0.0037, 0.0125, 0.9969], ["Si", 0.1653, 0.3448, 0.0024], ["Si", 0.3298, 0.6718, 0.0002], ["Si", 0.3349, 0.169, 0.0003], ["Si", 0.4922, 0.5041, 0.9956], ["Si", 0.6652, 0.8393, 0.9967], ["Si", 0.5044, 0.0087, 0.9995], ["Si", 0.6623, 0.3387, 0.001], ["Si", 0.8303, 0.6693, 0.9983], ["Si", 0.8325, 0.1787, 0.9979], ["C", 0.1655, 0.6725, 0.0151], ["C", 0.3344, 0.0024, 0.0141], ["C", 0.1688, 0.1749, 0.0135], ["C", 0.3334, 0.508, 0.0144], ["C", 0.4999, 0.8389, 0.0129], ["C", 0.4969, 0.3395, 0.0136], ["C", 0.6626, 0.6706, 0.0118], ["C", 0.8326, 0.0075, 0.0116], ["C", 0.6665, 0.1735, 0.0143], ["C", 0.8292, 0.5039, 0.015], ["C", 0.9988, 0.8399, 0.0128], ["C", 0.9966, 0.3372, 0.0157], ["Si", 0.1666, 0.6676, 0.0566], ["Si", 0.3338, 0.0004, 0.0557], ["Si", 0.1669, 0.1676, 0.0554], ["Si", 0.3347, 0.5017, 0.0557], ["Si", 0.5007, 0.8343, 0.0551], ["Si", 0.4993, 0.335, 0.0553], ["Si", 0.6656, 0.6676, 0.0542], ["Si", 0.833, 0.0008, 0.0543], ["Si", 0.6666, 0.1674, 0.0557], ["Si", 0.8324, 0.5006, 0.0564], ["Si", 0.9993, 0.8349, 0.0548], ["Si", 0.9989, 0.3331, 0.0568], ["C", 0.1667, 0.5, 0.0696], ["C", 0.3333, 0.8333, 0.0696], ["C", 0.1667, 1.0, 0.0696], ["C", 0.3333, 0.3333, 0.0696], ["C", 0.5, 0.6667, 0.0696], ["C", 0.5, 0.1667, 0.0696], ["C", 0.6667, 0.5, 0.0696], ["C", 0.8333, 0.8333, 0.0696], ["C", 0.6667, 1.0, 0.0696], ["C", 0.8333, 0.3333, 0.0696], ["C", 0.0, 0.6667, 0.0696], ["C", 0.0, 0.1667, 0.0696], ["Si", 0.1667, 0.5, 0.1116], ["Si", 0.3333, 0.8333, 0.1116], ["Si", 0.1667, 1.0, 0.1116], ["Si", 0.3333, 0.3333, 0.1116], ["Si", 0.5, 0.6667, 0.1116], ["Si", 0.5, 0.1667, 0.1116], ["Si", 0.6667, 0.5, 0.1116], ["Si", 0.8333, 0.8333, 0.1116], ["Si", 0.6667, 1.0, 0.1116], ["Si", 0.8333, 0.3333, 0.1116], ["Si", 0.0, 0.6667, 0.1116], ["Si", 0.0, 0.1667, 0.1116], ["C", 0.1667, 0.6667, 0.1255], ["C", 0.3333, 0.0, 0.1255], ["C", 0.1667, 0.1667, 0.1255], ["C", 0.3333, 0.5, 0.1255], ["C", 0.5, 0.8333, 0.1255], ["C", 0.5, 0.3333, 0.1255], ["C", 0.6667, 0.6667, 0.1255], ["C", 0.8333, 0.0, 0.1255], ["C", 0.6667, 0.1667, 0.1255], ["C", 0.8333, 0.5, 0.1255], ["C", 0.0, 0.8333, 0.1255], ["C", 0.0, 0.3333, 0.1255], ["Si", 0.1667, 0.6667, 0.1674], ["Si", 0.3333, 0.0, 0.1674], ["Si", 0.1667, 0.1667, 0.1674], ["Si", 0.3333, 0.5, 0.1674], ["Si", 0.5, 0.8333, 0.1674], ["Si", 0.5, 0.3333, 0.1674], ["Si", 0.6667, 0.6667, 0.1674], ["Si", 0.8333, 0.0, 0.1674], ["Si", 0.6667, 0.1667, 0.1674], ["Si", 0.8333, 0.5, 0.1674], ["Si", 0.0, 0.8333, 0.1674], ["Si", 0.0, 0.3333, 0.1674], ["C", 1.0, 0.5, 0.1812], ["C", 0.1667, 0.8333, 0.1812], ["C", 0.0, 0.0, 0.1812], ["C", 0.1667, 0.3333, 0.1812], ["C", 0.3333, 0.6667, 0.1812], ["C", 0.3333, 0.1667, 0.1812], ["C", 0.5, 0.5, 0.1812], ["C", 0.6667, 0.8333, 0.1812], ["C", 0.5, 1.0, 0.1812], ["C", 0.6667, 0.3333, 0.1812], ["C", 0.8333, 0.6667, 0.1812], ["C", 0.8333, 0.1667, 0.1812], ["Si", 1.0, 0.5, 0.2231], ["Si", 0.1667, 0.8333, 0.2231], ["Si", 0.0, 0.0, 0.2231], ["Si", 0.1667, 0.3333, 0.2231], ["Si", 0.3333, 0.6667, 0.2231], ["Si", 0.3333, 0.1667, 0.2231], ["Si", 0.5, 0.5, 0.2231], ["Si", 0.6667, 0.8333, 0.2231], ["Si", 0.5, 1.0, 0.2231], ["Si", 0.6667, 0.3333, 0.2231], ["Si", 0.8333, 0.6667, 0.2231], ["Si", 0.8333, 0.1667, 0.2231], ["C", 0.1667, 0.6667, 0.2371], ["C", 0.3333, 0.0, 0.2371], ["C", 0.1667, 0.1667, 0.2371], ["C", 0.3333, 0.5, 0.2371], ["C", 0.5, 0.8333, 0.2371], ["C", 0.5, 0.3333, 0.2371], ["C", 0.6667, 0.6667, 0.2371], ["C", 0.8333, 0.0, 0.2371], ["C", 0.6667, 0.1667, 0.2371], ["C", 0.8333, 0.5, 0.2371], ["C", 0.0, 0.8333, 0.2371], ["C", 0.0, 0.3333, 0.2371], ["H", 0.1667, 0.6667, 0.2608], ["H", 0.3333, 0.0, 0.2608], ["H", 0.1667, 0.1667, 0.2608], ["H", 0.3333, 0.5, 0.2608], ["H", 0.5, 0.8333, 0.2608], ["H", 0.5, 0.3333, 0.2608], ["H", 0.6667, 0.6667, 0.2608], ["H", 0.8333, 0.0, 0.2608], ["H", 0.6667, 0.1667, 0.2608], ["H", 0.8333, 0.5, 0.2608], ["H", 0.0, 0.8333, 0.2608], ["H", 0.0, 0.3333, 0.2608], ["O", 0.3601, 0.9739, 0.8494], ["Y", 0.5596, 0.3393, 0.6786], ["O", 0.6559, 0.8464, 0.96], ["N", 0.5237, 0.857, 0.8228], ["O", 0.4459, 0.7711, 0.7079], ["O", 0.756, 0.1026, 0.7742], ["O", 0.3139, 0.6729, 0.9645], ["Y", 0.1542, 0.1181, 0.7991], ["Hf", 0.716, 0.2737, 0.7972], ["O", 0.6716, 0.3231, 0.6431], ["Y", 0.206, 0.7767, 0.8747], ["Y", 0.3582, 0.9086, 0.8032], ["Y", 0.9157, 0.6647, 0.8058], ["O", 0.7183, 0.0967, 0.9042], ["O", 0.6391, 0.3804, 0.7665], ["N", 0.0237, 0.241, 0.8027], ["O", 0.9302, 0.7135, 0.7558], ["O", 0.2944, 0.9559, 0.7083], ["O", 0.3645, 0.8017, 0.7604], ["O", 0.8234, 0.6924, 0.6417], ["O", 0.3375, 0.1562, 0.9642], ["Hf", 0.2139, 0.2862, 0.7319], ["O", 0.6017, 0.2182, 0.7117], ["Y", 0.4251, 0.16, 0.7448], ["N", 0.0202, 0.0327, 0.9594], ["O", 0.8317, 0.8367, 0.9068], ["N", 0.3446, 0.5347, 0.8044], ["Y", 0.2422, 0.263, 0.9398], ["Y", 0.3651, 0.8616, 0.672], ["O", 0.7424, 0.0245, 0.7009], ["Y", 0.7636, 0.2153, 0.6765], ["N", 0.0689, 0.4332, 0.8504], ["Y", 0.5058, 0.6637, 0.6753], ["N", 0.8344, 0.2084, 0.9606], ["N", 0.0292, 0.1072, 0.747], ["O", 0.0602, 0.6319, 0.7065], ["N", 0.7984, 0.985, 0.851], ["Y", 0.9939, 0.8352, 0.9372], ["Y", 0.8295, 0.4716, 0.7352], ["Hf", 0.9465, 0.2517, 0.7584], ["Hf", 0.2096, 0.4405, 0.8833], ["N", 0.3366, 0.1732, 0.6456], ["N", 0.8581, 0.1513, 0.6445], ["O", 0.3706, 0.2375, 0.8237], ["N", 0.1574, 0.837, 0.6496], ["O", 0.4989, 0.1867, 0.9075], ["O", 0.321, 0.3345, 0.8946], ["Y", 0.1665, 0.7943, 0.7422], ["Y", 0.1193, 0.492, 0.6802], ["O", 0.6555, 0.6638, 0.8193], ["O", 0.1796, 0.581, 0.9075], ["Y", 0.3407, 0.9841, 0.9328], ["O", 0.6551, 0.3417, 0.9648], ["O", 0.8151, 0.4076, 0.9124], ["O", 0.9624, 0.6775, 0.8565], ["Y", 0.602, 0.9614, 0.7379], ["Y", 0.6569, 0.5046, 0.9343], ["Hf", 0.895, 0.8771, 0.7394], ["Y", 0.0221, 0.4336, 0.9411], ["O", 0.9562, 0.891, 0.8091], ["O", 0.6491, 0.8153, 0.6427], ["O", 0.1444, 0.3425, 0.6424], ["O", 0.522, 0.0295, 0.963], ["Y", 0.8566, 0.4395, 0.8638], ["N", 0.9756, 0.5103, 0.6484], ["O", 0.1036, 0.1256, 0.8525], ["Y", 0.9412, 0.8889, 0.8641], ["O", 0.4885, 0.4808, 0.6455], ["O", 0.1714, 0.8346, 0.9642], ["N", 0.1618, 0.9339, 0.8976], ["N", 0.3282, 0.6565, 0.6492], ["O", 0.756, 0.2213, 0.84], ["Y", 0.842, 0.9609, 0.6668], ["O", 0.1537, 0.3643, 0.9668], ["O", 0.9246, 0.3311, 0.7156], ["N", 0.4705, 0.4942, 0.9576], ["Hf", 0.9451, 0.6631, 0.6711], ["N", 0.9698, 0.8726, 0.6978], ["Y", 0.5918, 0.0053, 0.8642], ["O", 0.0547, 0.2831, 0.9101], ["Hf", 0.4833, 0.6659, 0.836], ["O", 0.3139, 0.4648, 0.6993], ["O", 0.5245, 0.0204, 0.6447], ["Hf", 0.2922, 0.3209, 0.6624], ["O", 0.7523, 0.5319, 0.6953], ["Hf", 0.1263, 0.4796, 0.8049], ["Y", 0.4047, 0.6307, 0.7545], ["O", 0.1379, 0.6849, 0.805], ["O", 0.0412, 0.0236, 0.6428], ["Hf", 0.6736, 0.208, 0.9333], ["O", 0.5258, 0.1049, 0.7805], ["N", 0.9164, 0.4163, 0.7791], ["O", 0.1733, 0.4391, 0.753], ["O", 0.4192, 0.6177, 0.8788], ["Hf", 0.1712, 0.0019, 0.677], ["Y", 0.3227, 0.1531, 0.8698], ["Y", 0.4551, 0.7135, 0.9294], ["O", 0.2316, 0.9859, 0.7713], ["Hf", 0.9548, 0.192, 0.8447], ["O", 0.3476, 0.3067, 0.7635], ["Y", 0.5175, 0.429, 0.801], ["Y", 0.8439, 0.0308, 0.9315], ["N", 0.2944, 0.2094, 0.7006], ["Y", 0.7482, 0.9091, 0.803], ["N", 0.6807, 0.8058, 0.752], ["O", 0.4162, 0.8665, 0.9028], ["O", 0.7258, 0.4415, 0.8235], ["N", 0.8284, 0.6481, 0.9615]]}, "structure_after_r2scan": {"lattice_angstrom": [[9.228, 5.328, 0.0], [-9.228, 5.328, 0.0], [0.0, 0.0, 45.137]], "sites_fractional": [["Si", 0.9959, 0.5005, 0.6084], ["Si", 0.1631, 0.8281, 0.6091], ["Si", 0.0049, 0.9991, 0.6063], ["Si", 0.1612, 0.3298, 0.605], ["Si", 0.332, 0.6596, 0.6094], ["Si", 0.3341, 0.1646, 0.6076], ["Si", 0.4987, 0.4956, 0.606], ["Si", 0.6667, 0.8296, 0.6066], ["Si", 0.5, 0.997, 0.6071], ["Si", 0.6675, 0.3281, 0.6063], ["Si", 0.8264, 0.6599, 0.6065], ["Si", 0.8393, 0.1666, 0.6103], ["C", 0.1668, 0.6643, 0.5945], ["C", 0.3313, 0.9961, 0.5941], ["C", 0.1675, 0.1659, 0.5925], ["C", 0.332, 0.4952, 0.5933], ["C", 0.4989, 0.8293, 0.5939], ["C", 0.5011, 0.3307, 0.5933], ["C", 0.6629, 0.6628, 0.5927], ["C", 0.8353, 0.9982, 0.5943], ["C", 0.6687, 0.1623, 0.5938], ["C", 0.8304, 0.4967, 0.5926], ["C", 0.9972, 0.8283, 0.5938], ["C", 0.9977, 0.3338, 0.5935], ["Si", 0.167, 0.6665, 0.5523], ["Si", 0.3326, 0.9988, 0.5519], ["Si", 0.1669, 0.1664, 0.551], ["Si", 0.3331, 0.4995, 0.5513], ["Si", 0.4992, 0.8324, 0.5518], ["Si", 0.5002, 0.3328, 0.5513], ["Si", 0.6657, 0.6657, 0.551], ["Si", 0.8337, 0.0001, 0.5519], ["Si", 0.6677, 0.1658, 0.5518], ["Si", 0.8331, 0.4994, 0.5512], ["Si", 0.9998, 0.8322, 0.5517], ["Si", 0.9989, 0.3334, 0.5516], ["C", 0.1667, 0.5, 0.5375], ["C", 0.3333, 0.8333, 0.5375], ["C", 0.1667, 1.0, 0.5375], ["C", 0.3333, 0.3333, 0.5375], ["C", 0.5, 0.6667, 0.5375], ["C", 0.5, 0.1667, 0.5375], ["C", 0.6667, 0.5, 0.5375], ["C", 0.8333, 0.8333, 0.5375], ["C", 0.6667, 1.0, 0.5375], ["C", 0.8333, 0.3333, 0.5375], ["C", 0.0, 0.6667, 0.5375], ["C", 0.0, 0.1667, 0.5375], ["Si", 0.1667, 0.5, 0.4956], ["Si", 0.3333, 0.8333, 0.4956], ["Si", 0.1667, 1.0, 0.4956], ["Si", 0.3333, 0.3333, 0.4956], ["Si", 0.5, 0.6667, 0.4956], ["Si", 0.5, 0.1667, 0.4956], ["Si", 0.6667, 0.5, 0.4956], ["Si", 0.8333, 0.8333, 0.4956], ["Si", 0.6667, 1.0, 0.4956], ["Si", 0.8333, 0.3333, 0.4956], ["Si", 0.0, 0.6667, 0.4956], ["Si", 0.0, 0.1667, 0.4956], ["C", 0.1667, 0.6667, 0.4816], ["C", 0.3333, 0.0, 0.4816], ["C", 0.1667, 0.1667, 0.4816], ["C", 0.3333, 0.5, 0.4816], ["C", 0.5, 0.8333, 0.4816], ["C", 0.5, 0.3333, 0.4816], ["C", 0.6667, 0.6667, 0.4816], ["C", 0.8333, 0.0, 0.4816], ["C", 0.6667, 0.1667, 0.4816], ["C", 0.8333, 0.5, 0.4816], ["C", 0.0, 0.8333, 0.4816], ["C", 0.0, 0.3333, 0.4816], ["Si", 0.1667, 0.6667, 0.4398], ["Si", 0.3333, 0.0, 0.4398], ["Si", 0.1667, 0.1667, 0.4398], ["Si", 0.3333, 0.5, 0.4398], ["Si", 0.5, 0.8333, 0.4398], ["Si", 0.5, 0.3333, 0.4398], ["Si", 0.6667, 0.6667, 0.4398], ["Si", 0.8333, 0.0, 0.4398], ["Si", 0.6667, 0.1667, 0.4398], ["Si", 0.8333, 0.5, 0.4398], ["Si", 0.0, 0.8333, 0.4398], ["Si", 0.0, 0.3333, 0.4398], ["C", 1.0, 0.5, 0.426], ["C", 0.1667, 0.8333, 0.426], ["C", 0.0, 0.0, 0.426], ["C", 0.1667, 0.3333, 0.426], ["C", 0.3333, 0.6667, 0.426], ["C", 0.3333, 0.1667, 0.426], ["C", 0.5, 0.5, 0.426], ["C", 0.6667, 0.8333, 0.426], ["C", 0.5, 1.0, 0.426], ["C", 0.6667, 0.3333, 0.426], ["C", 0.8333, 0.6667, 0.426], ["C", 0.8333, 0.1667, 0.426], ["Si", 1.0, 0.5, 0.384], ["Si", 0.1667, 0.8333, 0.384], ["Si", 0.0, 0.0, 0.384], ["Si", 0.1667, 0.3333, 0.384], ["Si", 0.3333, 0.6667, 0.384], ["Si", 0.3333, 0.1667, 0.384], ["Si", 0.5, 0.5, 0.384], ["Si", 0.6667, 0.8333, 0.384], ["Si", 0.5, 1.0, 0.384], ["Si", 0.6667, 0.3333, 0.384], ["Si", 0.8333, 0.6667, 0.384], ["Si", 0.8333, 0.1667, 0.384], ["C", 0.1667, 0.6667, 0.37], ["C", 0.3333, 0.0, 0.37], ["C", 0.1667, 0.1667, 0.37], ["C", 0.3333, 0.5, 0.37], ["C", 0.5, 0.8333, 0.37], ["C", 0.5, 0.3333, 0.37], ["C", 0.6667, 0.6667, 0.37], ["C", 0.8333, 0.0, 0.37], ["C", 0.6667, 0.1667, 0.37], ["C", 0.8333, 0.5, 0.37], ["C", 0.0, 0.8333, 0.37], ["C", 0.0, 0.3333, 0.37], ["H", 0.1667, 0.6667, 0.3463], ["H", 0.3333, 0.0, 0.3463], ["H", 0.1667, 0.1667, 0.3463], ["H", 0.3333, 0.5, 0.3463], ["H", 0.5, 0.8333, 0.3463], ["H", 0.5, 0.3333, 0.3463], ["H", 0.6667, 0.6667, 0.3463], ["H", 0.8333, 0.0, 0.3463], ["H", 0.6667, 0.1667, 0.3463], ["H", 0.8333, 0.5, 0.3463], ["H", 0.0, 0.8333, 0.3463], ["H", 0.0, 0.3333, 0.3463], ["Si", 0.9969, 0.5035, 0.0102], ["Si", 0.1648, 0.8355, 0.0008], ["Si", 0.0035, 0.0086, 0.9966], ["Si", 0.1686, 0.3427, 0.0015], ["Si", 0.3329, 0.67, 0.9996], ["Si", 0.3357, 0.1639, 0.9998], ["Si", 0.4957, 0.5013, 0.9949], ["Si", 0.6668, 0.8359, 0.9971], ["Si", 0.504, 0.0047, 0.9998], ["Si", 0.6614, 0.3338, 0.0003], ["Si", 0.8344, 0.6662, 0.9991], ["Si", 0.8292, 0.1721, 0.998], ["C", 0.1664, 0.6694, 0.0147], ["C", 0.3345, 0.9987, 0.0143], ["C", 0.1694, 0.1723, 0.0128], ["C", 0.3354, 0.506, 0.0137], ["C", 0.5011, 0.836, 0.0129], ["C", 0.4975, 0.3362, 0.013], ["C", 0.6654, 0.6679, 0.0115], ["C", 0.8333, 0.0045, 0.0115], ["C", 0.6661, 0.1703, 0.0143], ["C", 0.8285, 0.4988, 0.0154], ["C", 0.9996, 0.838, 0.0132], ["C", 0.9977, 0.3352, 0.0145], ["Si", 0.1675, 0.6677, 0.0571], ["Si", 0.3338, 0.0002, 0.0557], ["Si", 0.1676, 0.1674, 0.0551], ["Si", 0.3356, 0.5013, 0.0553], ["Si", 0.501, 0.8336, 0.055], ["Si", 0.499, 0.3341, 0.055], ["Si", 0.6659, 0.6671, 0.0542], ["Si", 0.8327, 0.0, 0.0543], ["Si", 0.666, 0.1666, 0.0557], ["Si", 0.8313, 0.4993, 0.0572], ["Si", 0.9994, 0.8353, 0.0551], ["Si", 0.999, 0.3324, 0.0569], ["C", 0.1667, 0.5, 0.0696], ["C", 0.3333, 0.8333, 0.0696], ["C", 0.1667, 1.0, 0.0696], ["C", 0.3333, 0.3333, 0.0696], ["C", 0.5, 0.6667, 0.0696], ["C", 0.5, 0.1667, 0.0696], ["C", 0.6667, 0.5, 0.0696], ["C", 0.8333, 0.8333, 0.0696], ["C", 0.6667, 1.0, 0.0696], ["C", 0.8333, 0.3333, 0.0696], ["C", 0.0, 0.6667, 0.0696], ["C", 0.0, 0.1667, 0.0696], ["Si", 0.1667, 0.5, 0.1116], ["Si", 0.3333, 0.8333, 0.1116], ["Si", 0.1667, 1.0, 0.1116], ["Si", 0.3333, 0.3333, 0.1116], ["Si", 0.5, 0.6667, 0.1116], ["Si", 0.5, 0.1667, 0.1116], ["Si", 0.6667, 0.5, 0.1116], ["Si", 0.8333, 0.8333, 0.1116], ["Si", 0.6667, 1.0, 0.1116], ["Si", 0.8333, 0.3333, 0.1116], ["Si", 0.0, 0.6667, 0.1116], ["Si", 0.0, 0.1667, 0.1116], ["C", 0.1667, 0.6667, 0.1255], ["C", 0.3333, 0.0, 0.1255], ["C", 0.1667, 0.1667, 0.1255], ["C", 0.3333, 0.5, 0.1255], ["C", 0.5, 0.8333, 0.1255], ["C", 0.5, 0.3333, 0.1255], ["C", 0.6667, 0.6667, 0.1255], ["C", 0.8333, 0.0, 0.1255], ["C", 0.6667, 0.1667, 0.1255], ["C", 0.8333, 0.5, 0.1255], ["C", 0.0, 0.8333, 0.1255], ["C", 0.0, 0.3333, 0.1255], ["Si", 0.1667, 0.6667, 0.1674], ["Si", 0.3333, 0.0, 0.1674], ["Si", 0.1667, 0.1667, 0.1674], ["Si", 0.3333, 0.5, 0.1674], ["Si", 0.5, 0.8333, 0.1674], ["Si", 0.5, 0.3333, 0.1674], ["Si", 0.6667, 0.6667, 0.1674], ["Si", 0.8333, 0.0, 0.1674], ["Si", 0.6667, 0.1667, 0.1674], ["Si", 0.8333, 0.5, 0.1674], ["Si", 0.0, 0.8333, 0.1674], ["Si", 0.0, 0.3333, 0.1674], ["C", 1.0, 0.5, 0.1812], ["C", 0.1667, 0.8333, 0.1812], ["C", 0.0, 0.0, 0.1812], ["C", 0.1667, 0.3333, 0.1812], ["C", 0.3333, 0.6667, 0.1812], ["C", 0.3333, 0.1667, 0.1812], ["C", 0.5, 0.5, 0.1812], ["C", 0.6667, 0.8333, 0.1812], ["C", 0.5, 1.0, 0.1812], ["C", 0.6667, 0.3333, 0.1812], ["C", 0.8333, 0.6667, 0.1812], ["C", 0.8333, 0.1667, 0.1812], ["Si", 1.0, 0.5, 0.2231], ["Si", 0.1667, 0.8333, 0.2231], ["Si", 0.0, 0.0, 0.2231], ["Si", 0.1667, 0.3333, 0.2231], ["Si", 0.3333, 0.6667, 0.2231], ["Si", 0.3333, 0.1667, 0.2231], ["Si", 0.5, 0.5, 0.2231], ["Si", 0.6667, 0.8333, 0.2231], ["Si", 0.5, 1.0, 0.2231], ["Si", 0.6667, 0.3333, 0.2231], ["Si", 0.8333, 0.6667, 0.2231], ["Si", 0.8333, 0.1667, 0.2231], ["C", 0.1667, 0.6667, 0.2371], ["C", 0.3333, 0.0, 0.2371], ["C", 0.1667, 0.1667, 0.2371], ["C", 0.3333, 0.5, 0.2371], ["C", 0.5, 0.8333, 0.2371], ["C", 0.5, 0.3333, 0.2371], ["C", 0.6667, 0.6667, 0.2371], ["C", 0.8333, 0.0, 0.2371], ["C", 0.6667, 0.1667, 0.2371], ["C", 0.8333, 0.5, 0.2371], ["C", 0.0, 0.8333, 0.2371], ["C", 0.0, 0.3333, 0.2371], ["H", 0.1667, 0.6667, 0.2608], ["H", 0.3333, 0.0, 0.2608], ["H", 0.1667, 0.1667, 0.2608], ["H", 0.3333, 0.5, 0.2608], ["H", 0.5, 0.8333, 0.2608], ["H", 0.5, 0.3333, 0.2608], ["H", 0.6667, 0.6667, 0.2608], ["H", 0.8333, 0.0, 0.2608], ["H", 0.6667, 0.1667, 0.2608], ["H", 0.8333, 0.5, 0.2608], ["H", 0.0, 0.8333, 0.2608], ["H", 0.0, 0.3333, 0.2608], ["O", 0.3543, 0.935, 0.8492], ["Y", 0.6019, 0.4045, 0.6764], ["O", 0.6611, 0.8411, 0.96], ["N", 0.5186, 0.8189, 0.8224], ["O", 0.3948, 0.7253, 0.7102], ["O", 0.744, 0.0539, 0.7762], ["O", 0.3208, 0.6765, 0.9637], ["Y", 0.1451, 0.0662, 0.7994], ["Hf", 0.7005, 0.2307, 0.797], ["O", 0.666, 0.3162, 0.6429], ["Y", 0.1982, 0.7391, 0.8739], ["Y", 0.3534, 0.8728, 0.8026], ["Y", 0.9167, 0.6168, 0.8049], ["O", 0.7177, 0.0917, 0.9033], ["O", 0.6287, 0.3414, 0.7676], ["N", 0.0208, 0.1974, 0.8024], ["O", 0.9378, 0.6738, 0.7549], ["O", 0.2889, 0.9386, 0.7074], ["O", 0.3641, 0.7557, 0.7629], ["O", 0.8057, 0.6442, 0.6426], ["O", 0.3361, 0.1423, 0.9639], ["Hf", 0.1922, 0.2382, 0.7355], ["O", 0.6011, 0.2512, 0.708], ["Y", 0.4213, 0.1328, 0.7414], ["N", 0.0176, 0.0243, 0.9588], ["O", 0.8004, 0.7467, 0.907], ["N", 0.3403, 0.4914, 0.8028], ["Y", 0.2396, 0.244, 0.94], ["Y", 0.3394, 0.8261, 0.6716], ["O", 0.6504, 0.9513, 0.6945], ["Y", 0.6768, 0.1493, 0.6735], ["N", 0.0629, 0.387, 0.8494], ["Y", 0.5107, 0.674, 0.6762], ["N", 0.8299, 0.1969, 0.9603], ["N", 0.0068, 0.0568, 0.7483], ["O", 0.0542, 0.5934, 0.7042], ["N", 0.7904, 0.9407, 0.8525], ["Y", 0.993, 0.8253, 0.9372], ["Y", 0.8186, 0.4315, 0.7348], ["Hf", 0.9256, 0.203, 0.7595], ["Hf", 0.196, 0.4098, 0.8839], ["N", 0.3336, 0.1735, 0.6455], ["N", 0.8578, 0.1699, 0.6483], ["O", 0.3653, 0.1888, 0.8233], ["N", 0.1531, 0.8268, 0.6481], ["O", 0.4805, 0.1484, 0.9074], ["O", 0.2972, 0.2924, 0.8934], ["Y", 0.1773, 0.7551, 0.7401], ["Y", 0.0514, 0.4131, 0.6764], ["O", 0.642, 0.6216, 0.821], ["O", 0.1542, 0.5499, 0.9058], ["Y", 0.3367, 0.9432, 0.9327], ["O", 0.658, 0.3364, 0.9641], ["O", 0.8035, 0.3923, 0.912], ["O", 0.9599, 0.6345, 0.8551], ["Y", 0.5809, 0.9106, 0.7406], ["Y", 0.6816, 0.5195, 0.9324], ["Hf", 0.89, 0.8275, 0.7386], ["Y", 0.012, 0.4132, 0.9409], ["O", 0.9443, 0.8392, 0.809], ["O", 0.6729, 0.8199, 0.6431], ["O", 0.1526, 0.3287, 0.6425], ["O", 0.5209, 0.022, 0.9633], ["Y", 0.8483, 0.3964, 0.8635], ["N", 0.9805, 0.5113, 0.646], ["O", 0.0916, 0.0706, 0.8508], ["Y", 0.9227, 0.8325, 0.8639], ["O", 0.4932, 0.4881, 0.6444], ["O", 0.1658, 0.8248, 0.9649], ["N", 0.1504, 0.8941, 0.8972], ["N", 0.3367, 0.6468, 0.6473], ["O", 0.7506, 0.1785, 0.839], ["Y", 0.846, 0.9725, 0.6709], ["O", 0.1573, 0.3597, 0.9658], ["O", 0.8855, 0.2689, 0.7165], ["N", 0.4812, 0.4963, 0.9564], ["Hf", 0.9559, 0.6599, 0.6715], ["N", 0.965, 0.8585, 0.6957], ["Y", 0.5862, 0.9665, 0.8645], ["O", 0.0399, 0.2574, 0.9118], ["Hf", 0.4684, 0.6253, 0.8352], ["O", 0.3737, 0.4636, 0.7027], ["O", 0.5013, 0.996, 0.6438], ["Hf", 0.3032, 0.3225, 0.6651], ["O", 0.7771, 0.5555, 0.7006], ["Hf", 0.1247, 0.4356, 0.8038], ["Y", 0.3932, 0.5796, 0.7492], ["O", 0.1379, 0.6401, 0.8059], ["O", 0.026, 0.0086, 0.6428], ["Hf", 0.6591, 0.196, 0.9325], ["O", 0.5196, 0.06, 0.7742], ["N", 0.901, 0.3696, 0.7798], ["O", 0.1561, 0.3967, 0.7516], ["O", 0.4009, 0.5842, 0.8782], ["Hf", 0.1666, 0.994, 0.675], ["Y", 0.3084, 0.1106, 0.8699], ["Y", 0.4659, 0.6877, 0.931], ["O", 0.2258, 0.9412, 0.7701], ["Hf", 0.9506, 0.1476, 0.8443], ["O", 0.3325, 0.2555, 0.7646], ["Y", 0.5061, 0.387, 0.802], ["Y", 0.8435, 0.0323, 0.9322], ["N", 0.256, 0.1805, 0.7001], ["Y", 0.7405, 0.8614, 0.8035], ["N", 0.6765, 0.7648, 0.7486], ["O", 0.4175, 0.8343, 0.9029], ["O", 0.7173, 0.3995, 0.8241], ["N", 0.8449, 0.638, 0.9631]]}, "definitions": "The barrier for holes is the channel's valence edge less the insulator's, and that for electrons is the insulator's conduction edge less the channel's. By our own rule, the glass's valence edge passes over one filled level for every 20 anions, which in oxides usually puts it 0.2 to 0.7 eV under the highest, and with nitrogen can put it further. Its conduction edge passes over up to as many empty levels that are spread over fewer than ten atoms.", "run_times": ["r²SCAN and HSE06 on the channel's crystal (8 atoms): 8 s on 16 vCPUs (Intel Xeon).", "melt, quench and vibrations of the glass with PET-MAD, 6 runs (97 atoms): 1,109 to 1,842 s each on 4 vCPUs (AMD EPYC).", "r²SCAN relaxation of the glass in the DFT code, 6 runs (97 atoms): 119 to 697 s each on 16 vCPUs (AMD EPYC, Intel Xeon).", "levels of the glass in the DFT code, once with HSE06 and twice with dielectric-dependent PBE0, 6 runs (97 atoms): 278 to 493 s each on 16 vCPUs (AMD EPYC, Intel Xeon).", "melt and quench of the insulator on the channel with PET-MAD, 10 runs (276 atoms): 1,181 to 1,949 s each on 16 vCPUs (AMD EPYC).", "r²SCAN relaxation of the stack in the DFT code, 10 runs (372 atoms): 397 to 1,478 s each on 16 vCPUs (AMD EPYC, Intel Xeon)."]}